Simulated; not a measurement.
{"formula": "Ca3GeO", "space_group": "Pnma", "property": "vacancy", "of": {"defect": "Ge vacancy", "charge": 0}, "method": {"name": "r²SCAN supercell, relaxed in a fixed cell", "program": "dft", "known_error": "In 25 pure metals the vacancy's energy was 0.3 eV from the measured one on average and up to 1.1 eV off, and five vacancies other than O's in compounds with a gap were 0.2 to 1.1 eV too low; no alloy or metallic compound was checked, and of magnetic compounds only two oxides, whose O vacancies were 0.3 and 0.9 eV too high."}, "notes": ["It is in a supercell of 80 atoms that repeats every 13.3 Å.", "In the compound the chemical potential of Ge is at most its element's, and wherever it is lower, the vacancy costs less by as much.", "This functional tends to spread electrons that may really be localised, with a distortion and a deep level, and no starting structure was made to localise one.", "Only the neutral defect was calculated, though in a crystal with a gap a charged one may cost less."], "caution": "Some of these results are doubtful; see the notes after them.", "values": {"formation_energy_with_its_atom_put_in_its_element_eV": 3.81, "the_same_with_no_atom_moved_eV": 4.25, "element_as": "Ge (space group Fd-3m)", "change_of_net_moment_muB": null}, "structure": {"cell": {"a": 6.649, "b": 9.413, "c": 6.669}, "sites": [["Ca", "4c", 0.002, 0.25, 0.0384], ["Ca", "8d", 0.2353, 0.0195, 0.7353], ["Ge", "4c", 0.4934, 0.25, -0.0011], ["O", "4a", 0, 0, 0]], "relaxed_in": "r²SCAN", "starting_structure": "a measured one from the Crystallography Open Database"}, "ground_state": {"method": "r²SCAN", "program": "dft", "energy_above_hull_meV_per_atom": 0, "magnetic_order": "none"}, "notes_on_the_results": {"notes": ["Relaxing moves the nearest atoms: 12 Ca by between 0.02 Å inwards and 0.16 Å outwards.", "It has no moment. A state with 1.5 μB lies 0.15 eV lower in this cell. It was set aside, since it lies higher once each has its estimated correction for band filling. That estimate is rough for such a vacancy, so its moment is unsure. The crystal's gap in r²SCAN is 0.43 eV, and the vacancy leaves 2.0 electrons in the conduction band or near it. Electrons or holes crowd the band of so small a cell, and an estimate of that, 0.51 eV, has been taken off the energy. Even so, the vacancy's energy can lie 0.5 eV from a lone one's.", "A learned potential (PET-OMat) gave DFT its first guess, and found no other low minimum by pushing the atoms around this vacancy.", "The remaining notes are on the crystal's structure and ground state.", "In r²SCAN, a gap as narrow as this crystal's is often half the real one, or less."]}, "run_times": {"this_property": ["The learned potential PET-OMat, relaxations of a supercell with a vacancy (79 atoms, 1 defect position): 29 s on 16 vCPUs (Intel Xeon).", "r²SCAN relaxation in a fixed cell, 3 runs (8 k-points): from 57 s (80 atoms, 4 steps) to 4.7 min (79 atoms, spin-polarised, 6 steps) on 16 vCPUs (AMD EPYC), summing to 6.7 min.", "r²SCAN single point, 4 runs (79 atoms): from 35 s (8 k-points) to 2.1 min (8 k-points, spin-polarised) on 16 vCPUs (AMD EPYC), summing to 6.7 min.", "r²SCAN single point, 2 runs (20 atoms): 19 s (32 k-points) and 31 s (108 k-points) on 4 vCPUs (AMD EPYC).", "Together these used 3.7 vCPU-hours.", "Its runs, timed or not, include those on the perfect crystal, but not any shared ones behind its element's energy."]}}